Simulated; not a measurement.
{"formula": "KTl2WCl8", "space_group": "P2/m", "property": "Bader charges", "method": {"name": "r²SCAN+U+rVV10 (U = 3 eV on W), with Bader's analysis of the density", "program": "our DFT code", "known_error": "In our tests on over 100 crystals, our DFT code's and VASP's mean charges of an element differed by 0.01 e in the median, and by about 0.3 e at most, in perchlorates, where our DFT code's match a calculation with all the electrons."}, "notes": ["Sites are numbered by element in the order of the structure's list, and are given only where an element's atoms differ by 0.05 e or more.", "A Bader charge is not an oxidation state: in a salt it's usually smaller, and in an alloy it also counts how the atoms share the space.", "Our own script averages the atoms' charges, and gives any maximum of the density on a bond between two like atoms of a non-metal or metalloid to those atoms.", "The values leave out spin–orbit coupling.", "The remaining notes are on the crystal's structure and ground state.", "The magnetic orders were compared without spin–orbit coupling, which is strong on W, and can change which is lowest.", "r²SCAN+U+rVV10 can choose the wrong magnetic order, or give one to a crystal that really has none."], "caution": "The crystal's structure or ground state is in some doubt; see the notes after the results.", "structure": {"cell": {"a": 5.759, "b": 8.989, "c": 7.638, "beta": 114.24}, "sites": [["K", "1a", 0, 0, 0], ["Tl", "2k", 0, 0.2372, 0.5], ["W", "1b", 0, 0.5, 0], ["Cl", "2m", 0.2981, 0, 0.7376], ["Cl", "2n", 0.2326, 0.5, 0.8185], ["Cl", "4o", 0.2636, 0.3117, 0.2044]], "relaxed_in": "r²SCAN+U+rVV10 (U = 3 eV on W)", "starting_structure": "a calculated one from the Alexandria database"}, "values": {"mean_charges_e": {"K": 0.88, "Tl": 0.77, "W": 2.32, "Cl": -0.59}, "charges_of_unlike_sites_e": {"Cl1": -0.7, "Cl2": -0.5, "Cl3": -0.58}, "mean_basin_volumes_Å3": {"K": 22.2, "Tl": 31.5, "W": 11.9, "Cl": 31.3}}, "ground_state": {"method": "r²SCAN+U+rVV10", "program": "our DFT code", "energy_above_hull_meV_per_atom": 99, "magnetic_order": "antiferromagnetic"}, "notes_on_the_results": {"notes": ["The basins leave out 4% of the cell, where the density is under 0.001 electrons per bohr³.", "The remaining notes are on the crystal's structure and ground state.", "The crystal's strongest bonds, judged by their lengths, formed layers before its relaxation, and now form a three-dimensional network.", "The gap in r²SCAN+U+rVV10 may be too narrow, but a U on Mo or W can also open a gap in a crystal that is really a metal."]}, "run_times": {"this_property": ["Our DFT code, r²SCAN+U+rVV10 single point with Bader charges (24 atoms, 60 k-points, spin-polarised): 82 s on 16 vCPUs (Intel Xeon)."]}}